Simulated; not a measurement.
{"formula": "Pd3Pt3Zn", "space_group": "P6_3/m", "property": "Bader charges", "method": {"name": "r²SCAN, with Bader's analysis of the density", "program": "our DFT code", "known_error": "In our tests on over 100 crystals, our DFT code's and VASP's mean charges of an element differed by 0.01 e in the median, and by about 0.3 e at most, in perchlorates, where our DFT code's match a calculation with all the electrons."}, "notes": ["A Bader charge is not an oxidation state: in a salt it's usually smaller, and in an alloy it also counts how the atoms share the space.", "Our own script averages the atoms' charges, and gives any maximum of the density on a bond between two like atoms of a non-metal or metalloid to those atoms.", "Electrons between the atoms, as in an electride, count as an atom's unless the density has a maximum there.", "The values leave out spin–orbit coupling."], "caution": "The crystal's structure or ground state is in some doubt; see the notes after the results.", "structure": {"cell": {"a": 7.262, "c": 4.578}, "sites": [["Pd", "6h", 0.4731, 0.0909, 0.25], ["Pt", "6h", 0.0472, 0.8061, 0.25], ["Zn", "2c", "1/3", "2/3", 0.25]], "relaxed_in": "r²SCAN", "starting_structure": "a calculated one from the Alexandria database"}, "values": {"mean_charges_e": {"Pd": -0.04, "Pt": -0.18, "Zn": 0.65}, "mean_basin_volumes_Å3": {"Pd": 14.9, "Pt": 16.3, "Zn": 10.9}}, "ground_state": {"method": "r²SCAN", "program": "our DFT code", "energy_above_hull_meV_per_atom": 64, "magnetic_order": "ferromagnetic", "kind_of_order_is_decided_in_this_method": false}, "notes_on_the_results": {"notes": ["The remaining notes are on the crystal's structure and ground state.", "The magnetic order is undecided, since the lowest states are too close to rank with confidence. DFT often gives a metal weak moments that the real one lacks, so this one's may not be real.", "The moments vanish in a run with spin–orbit coupling, so the magnetic order that is given may exist only without it."]}, "run_times": {"this_property": ["Our DFT code, r²SCAN single point with Bader charges (14 atoms, 539 k-points, spin-polarised): 48 s on 16 vCPUs (Intel Xeon)."]}}